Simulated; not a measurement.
{"title": "A matched pair for the selective deposition of Mo: MoCl₅, with Hacac as the inhibitor, on TiSi₂(001) and on SiO₂", "precursor": "MoCl₅ [molybdenum pentachloride]", "inhibitor": "Hacac [acetylacetone (enol)]", "co-reactant": "H₂ [hydrogen]", "series": ["Selective deposition: MoCl₅ [molybdenum pentachloride], after Hacac [acetylacetone (enol)], on two surfaces. The first is each member in turn, and the second is amorphous SiO₂ with 4.1 OH per nm²", "Selective deposition: MoCl₅ [molybdenum pentachloride], after each inhibitor, on two surfaces. The first is bare C54-TiSi₂(001), and the second is amorphous SiO₂ with 4.1 OH per nm²"], "method": "Plane-wave PAW DFT, on periodic slabs. Learned potentials quenched any glass and proposed the poses and paths, and r²SCAN+rVV10 refined the lowest, so it gives the structures, bond lengths and charges. The other functionals' energies are single points on those structures, with hybrids only where the slab has a gap. A lower pose or path may exist, and only a few sorts of first reaction were searched. On a layer those were up to three sorts at what is left of the surface, and one attack on the inhibitor.", "known_errors": "Such calculations failed our test of whether they predict a measured selectivity. A kinetic rule, which we fixed beforehand, turned their energies into a call of growth on one surface, on the other, or with no selectivity. It was right for 22 of 50 published cases (44%), where always saying “no selectivity” is right for 25. Of the 25 selective cases it got 6 and had 3 backwards, and it called 9 of the other 25 selective. Where all the functionals agreed it was right for 19 of 38. On 24 further cases it got 11, as does that same guess. This tests the slabs, the energies and that rule together, and says nothing of any one energy's accuracy. The simpler comparisons of rates that are given here weren't tested themselves, and neither they nor the methods' agreement should be read as a forecast of whether or where a film grows. Each surface is one small, ideal patch, which is taken to stay as it is. A rate is that of the most reactive site that was found, however scarce, so a face with few such sites can seem as reactive as one with many. Steps, grain boundaries, dirt, later reactions, the precursor's decomposition in the gas and the growth of nuclei are left out, so a ratio of first steps' rates isn't a film's selectivity. This method's transition states missed our check against measurements: r²SCAN+rVV10 put 18 of 19, mostly of small molecules on silicon and metals, lower against the gas than experiments do, and was off by 0.38 eV on average (76% of their mean size, or 3.7 decades in a rate at 250 °C), and rev-vdW-DF2 by 0.30 eV (59%). A second check judged r²SCAN+rVV10's mean errors by pass marks that we fixed beforehand. Its measurements are mostly of small molecules, and its desorptions mostly of weakly bound ones, near 200 K. The 55 free-energy barriers to desorption from metals were 22% off, mostly too high, which passes, but is no better than guessing one value for all (rev-vdW-DF2 was 30% off, mostly too low, and misses). Without Au and Ag r²SCAN+rVV10's error is 32%, which would miss. The 31 on bare oxides and graphite were 18% off, which passes (rev-vdW-DF2 was 29% off, and misses). The 20 prefactors of desorption were 1.5 decades off, mostly too high, which only just passes, but is no better than guessing one value for all. The 16 free-energy barriers to a first reaction on metals were 26% off, mostly too low, which misses (rev-vdW-DF2 was 26% off, mostly too low, and misses). The 14 free-energy barriers to a layer's decomposition on metals were 51% off, mostly too high, which misses, and is no better than guessing one value for all (rev-vdW-DF2 was 50% off, and misses). The worst was four times too high, in a perfect layer that left its fragments no free site, and 3 more layers gave no value. The 10 chances that a precursor reacts at a collision were 4.2 decades off, too high in 8, which misses, and is no better than guessing one value for all (rev-vdW-DF2 was 4.0 decades off, too high in 8, and misses). About half of those references are our estimates from the dose that saturates a face, whereas the calculation is for its best site. The 12 chances that H₂ or CH₄ reacts at a collision with a metal were 1.6 decades off, too high in 12, which passes (rev-vdW-DF2 was 1.0 decades off, too high in 10, and passes). The 43 full layers' densities were 27% off, which misses. On metals the outcome was right for 42 of 43 molecules that react on heating, and 18 of 27 that leave whole, which misses. Another 5 of its slowest cases hadn't ended. No rate was checked for a precursor of Mo, Ru or Hf, on a native oxide, or for any precursor on a layer. The TiSi₂(001) slab isn't in its lowest form. The values here count from the slab as it was prepared, unless they say otherwise. We didn't test whether a state has taken a lower form. The SiO₂ slab isn't in its lowest form. The values here count from the slab as it was prepared, unless they say otherwise.", "definitions": "Energies are electronic ones, in eV, with no zero-point term. A binding energy, a top and a reaction energy count from the surface and the molecule apart, and are negative where they lie lower. A reaction's top is its highest saddle, or what stands in for one, and its products may lie higher still. Its barrier is that top above the whole molecule's bound state, as it's given. No barrier was searched between that state and the gas or a path's start, so the desorption barrier is taken as the binding's size. A reaction's values are those of the site where its path was followed, and its product may lie lower at another. A table of the fastest reaction's rates takes each method's own fastest at each temperature. But on a layer each reaction's way in from the gas was followed too, and gives the top where it's the harder step. A layer's loss counts from the intact layer, with any co-reactant apart. It's that of one of the better-held molecules, so a weaker one may go sooner, and the last ones later. A method that has no value for it is given r²SCAN+rVV10's in the fates. Those and the uptakes are a freshly dosed layer's, before any co-reactant. A star marks what is bound to the surface, and ·H a molecule or ligand that has taken up a hydrogen.", "rates": {"about": "Rates are by transition-state theory, from each named method's energies on r²SCAN+rVV10's structures, with a value for each temperature. The spread is the range of the methods' logarithms. rev-vdW-DF2 and optB88-vdW are close kin, so their agreement shows little. Gases are ideal, with their translation, rigid rotation, symmetry number and spin. Calculated vibrations are r²SCAN+rVV10's harmonic ones, of the whole molecule and of the surface's light atoms that it engages. A small imaginary one counts as real, and any under 50 cm⁻¹ is raised to that. Vibrations from the clean face are r²SCAN+rVV10's harmonic ones for the same sort of state without the inhibitor, so they leave out any entropy that crowding takes. Estimated vibrations come from a rule of ours, which turns a gas's rigid motions into soft vibrations and is fitted to calculated ones, so their prefactors are only typical ones. On 919 calculated states, most of them outside that fit, it misses the free energy's thermal part by 12% on average (about 13-fold in a rate at 280 °C), and by far more with bulky ligands, so it's shifted to match a like calculated state where there is one. Every site is taken to cover 0.2 nm², to match the calculated one, to ignore its neighbours and to trap each molecule that strikes it while it's empty. Desorption follows from that by detailed balance. “At once” marks a constant over kT/h, about 10¹³ s⁻¹, where this theory fails and no spread is given. A reaction's rate is how fast an unreacted site is converted for good, if that were its only reaction. A product can fall back until its by-product leaves, or until a further step uses it up, which is assumed to take a second. Only the time that a site spends unreacted is counted, so a rate can exceed that step's. A layer's group that leaves as a molecule counts as lost only once it's in the gas. An H atom that splits off an arriving molecule on a metal is assumed not to return. The rate includes the wait for a molecule, so it can't exceed the collisions, and methods that all reach that limit may still differ on the barrier. Tunnelling, other conformers and a weakly bound molecule's free gliding are left out, so the spread isn't the whole error. These are single steps on an ideal face, and not rates of growth.", "celsius": [250, 400, 550], "pressures_Pa": {"precursor": 10, "inhibitor": 100, "co-reactant": 100}}, "surfaces": {"TiSi₂(001)": {"is": "bare C54-TiSi₂(001)", "note": "This four-layer slab takes a slight (2×1) distortion, which is calculated and not a measured one.", "work_function_eV": {"r²SCAN+rVV10": 3.84}}, "SiO₂": {"is": "amorphous SiO₂ with 4.1 OH per nm²", "note": "This is one patch of 1.5 nm² of one glass, whose sites differ from each other and from other patches'. It has strained small rings, and hollows about 5 Å deep.", "slab's_band_edges_from_the_vacuum_eV": {"r²SCAN+rVV10": {"highest_filled": -8.15, "lowest_empty": -1.93}, "HSE06-D3(BJ)": {"highest_filled": -9.09, "lowest_empty": -1.75}}}}, "precursor_on_the_clean_surfaces": {"TiSi₂(001)": {"cell": "1.57 nm², 96 atoms before the gas, 3×3 k-points and 510 eV", "whole_molecule": {"held_by": "2 bonds between its Mo and the face's Si, 4 bonds between its Cl and the face's Ti and 2 bonds between its Cl and the face's Si", "shortest_distances_Å": {"its Mo to the face's Si": 2.5, "its Cl to the face's Ti": 2.34, "its Cl to the face's Si": 2.71}, "its_most_stretched_bond": "Mo–Cl, by 15%", "bader_charge_of_the_bound_molecule_e": -1.87, "binding_energy_eV": {"r²SCAN+rVV10": -7.48, "rev-vdW-DF2": -7.02, "optB88-vdW": -7.0, "spread": "0.48 eV (6%)"}, "vibrations": "calculated", "desorption": {"log10_prefactor_per_second_at_400_C": 18.8, "log10_rate_constant_per_second": {"r²SCAN+rVV10": [-51.9, -36.1, -26.2], "rev-vdW-DF2": [-47.4, -32.6, -23.3], "optB88-vdW": [-47.2, -32.5, -23.2], "spread": [4.7, 3.6, 3.0]}}}, "fastest_reaction_by_r²SCAN+rVV10_at_400_C": {"equation": "MoCl₅ → MoCl₃* + Cl* + Cl*, in which further bonds part too", "sort": "scission of its Mo–Cl bond", "lengths_at_its_top_Å": {"Mo–Cl, parting": 3.35}, "bader_charge_of_the_gas's_atoms_at_its_end_e": -2.12, "reaction_energy_eV": {"r²SCAN+rVV10": -7.87, "rev-vdW-DF2": -7.39, "optB88-vdW": -7.43, "spread": "0.48 eV (6%)"}, "vibrations": "calculated", "log10_prefactor_per_second_at_400_C": 12.6, "notes_on_the_results": {"doubts": ["Bonds other than its own changed too, and the energies include that."]}}}, "SiO₂": {"whole_molecule": {"held_by": "1 bond between its Mo and the face's O and 1 hydrogen bond between its Cl and the face's H", "shortest_distances_Å": {"its Mo to the face's O": 2.28, "its Cl to the face's H": 2.11}, "bader_charge_of_the_bound_molecule_e": -0.04, "binding_energy_eV": {"r²SCAN+rVV10": -1.08, "rev-vdW-DF2": -0.9, "optB88-vdW": -1.18, "HSE06-D3(BJ)": -1.15, "spread": "0.28 eV (26%)"}, "vibrations": "calculated", "desorption": {"log10_prefactor_per_second_at_400_C": 17.6, "log10_rate_constant_per_second": {"r²SCAN+rVV10": [8.3, 10.4, 11.7], "rev-vdW-DF2": [10.0, 11.7, 12.8], "optB88-vdW": [7.4, 9.7, 11.1], "HSE06-D3(BJ)": [7.6, 9.9, 11.3], "spread": [2.6, 2.0, 1.7]}}}, "fastest_reaction_by_r²SCAN+rVV10_at_400_C": {"equation": "O–H* + MoCl₅ → O–MoCl₄* + HCl", "doubts": ["Some of these results are doubtful; see the notes after them."], "sort": "exchange of its Cl with the face's O–H", "lengths_at_its_top_Å": {"O–H, parting": 1.83, "H–Cl, forming": 1.31, "Mo–O, forming": 1.96}, "reaction_energy_with_the_by_product_in_the_gas_eV": {"r²SCAN+rVV10": -0.2, "rev-vdW-DF2": -0.15, "optB88-vdW": -0.4, "HSE06-D3(BJ)": -0.35, "spread": "0.25 eV (125%)"}, "the_same_with_the_product_settled_to_a_lower_form_which_the_rates_do_not_use_eV": {"r²SCAN+rVV10": -0.67, "rev-vdW-DF2": -0.5, "optB88-vdW": -0.65, "HSE06-D3(BJ)": -0.72, "spread": "0.22 eV (33%)"}, "desorption_barrier_of_the_by_product_eV": {"r²SCAN+rVV10": 0.34, "rev-vdW-DF2": 0.31, "optB88-vdW": 0.4, "HSE06-D3(BJ)": 0.37, "spread": "0.09 eV (26%)"}, "vibrations": "calculated", "log10_prefactor_per_second_at_400_C": 13.3, "notes_on_the_results": {"doubts": ["Another proposed path, which might be lower, came to nothing in DFT."]}}, "other_reactions": [{"equation": "MoCl₅ → MoCl₄* + Cl*", "no_result": "DFT followed it, but its top, its product or its rate was unsound, so its values are left out. As calculated it wasn't clearly faster than those that are given, though it might be."}]}}, "inhibitor_on_the_clean_surfaces": {"TiSi₂(001)": {"cell": "1.57 nm², 96 atoms before the gas, 3×3 k-points and 540 eV", "whole_molecule": {"held_by": "2 bonds between its O and the face's Ti and 1 bond between its C and the face's Si", "shortest_distances_Å": {"its O to the face's Ti": 1.9, "its C to the face's Si": 2.05}, "its_most_stretched_bond": "C–O, by 14%", "bader_charge_of_the_bound_molecule_e": -1.27, "binding_energy_eV": {"r²SCAN+rVV10": -2.45, "rev-vdW-DF2": -2.29, "optB88-vdW": -2.38, "spread": "0.16 eV (7%)"}, "vibrations": "calculated", "desorption": {"log10_prefactor_per_second_at_400_C": 18.5, "log10_rate_constant_per_second": {"r²SCAN+rVV10": [-4.0, 1.0, 4.2], "rev-vdW-DF2": [-2.5, 2.2, 5.1], "optB88-vdW": [-3.3, 1.6, 4.6], "spread": [1.5, 1.2, 0.9]}}}, "fastest_reaction_by_r²SCAN+rVV10_at_400_C": {"equation": "Hacac → acac* + H*, by O–H scission", "doubts": ["Some of these results are doubtful; see the notes after them."], "sort": "scission of its O–H bond", "lengths_at_its_top_Å": {"O–H, parting": 1.3}, "bader_charge_of_the_gas's_atoms_at_its_end_e": -2.72, "vibrations": "calculated", "log10_prefactor_per_second_at_400_C": 12.1, "notes_on_the_results": {"doubts": ["By r²SCAN+rVV10 at 400 °C its H could return within a second, so its rate holds only if that H is carried off.", "Its reaction energy is that of a lower form of the product, to which no way was calculated."]}}, "other_reactions": [{"equation": "Hacac → C₅H₇O₂* + H*, by C–H scission", "doubts": ["Some of these results are doubtful; see the notes after them."], "notes_on_the_results": {"doubts": ["Its reaction energy is that of a lower form of the product, to which no way was calculated."]}}]}, "SiO₂": {"whole_molecule": {"held_by": "1 hydrogen bond between its O and the face's H", "shortest_distances_Å": {"its O to the face's H": 1.67}, "bader_charge_of_the_bound_molecule_e": 0.05, "binding_energy_eV": {"r²SCAN+rVV10": -1.15, "rev-vdW-DF2": -1.07, "optB88-vdW": -1.32, "HSE06-D3(BJ)": -1.18, "ωB97M-V": -1.15, "spread": "0.25 eV (22%)"}, "vibrations": "calculated", "desorption": {"log10_prefactor_per_second_at_400_C": 17.9, "log10_rate_constant_per_second": {"r²SCAN+rVV10": [7.9, 10.2, 11.5], "rev-vdW-DF2": [8.7, 10.8, 12.1], "optB88-vdW": [6.3, 8.9, 10.5], "HSE06-D3(BJ)": [7.6, 9.9, 11.4], "ωB97M-V": [7.9, 10.2, 11.6], "spread": [2.4, 1.9, 1.6]}}}, "fastest_reaction_by_r²SCAN+rVV10_at_400_C": {"equation": "OH* + Hacac → acac* + H₂O", "doubts": ["Some of these results are doubtful; see the notes after them."], "sort": "condensation of its O–H with the face's O–H group", "lengths_at_its_top_Å": {"O–H, parting": 1.37, "Si–O, parting": 1.82, "H–O, forming": 1.07, "Si–O, forming": 1.77}, "desorption_barrier_of_the_by_product_eV": {"r²SCAN+rVV10": 0.53, "rev-vdW-DF2": 0.36, "optB88-vdW": 0.45, "HSE06-D3(BJ)": 0.33, "ωB97M-V": 0.49, "spread": "0.20 eV (38%)"}, "vibrations": "calculated", "log10_prefactor_per_second_at_400_C": 11.8, "notes_on_the_results": {"doubts": ["A stretch of its way has no located saddle, and a higher one may lie there."]}}, "other_reactions": [{"equation": "Hacac → acac* + H*, by O–H scission, opening one of the face's Si–O bonds", "notes_on_the_results": {"doubts": ["At 400 °C its product mostly falls back."]}}]}}, "inhibitor_layers": {"TiSi₂(001)": {"form": "a layer of C₅H₇O₂ and H from Hacac, held by O–Ti, O–Si and C–Si bonds (Hacac → C₅H₇O₂* + H*)", "molecules_in_the_cell": 4, "molecules_per_nm2": 2.6, "height_Å": 5.0, "bonds_to_the_face": {"O–Ti": {"for_each_molecule": 2.0, "mean_Å": 1.98}, "C–Si": {"for_each_molecule": 0.2, "mean_Å": 2.05}, "O–Si": {"for_each_molecule": 0.2, "mean_Å": 1.78}}, "share_of_the_face_hidden_from_above": 0.85, "widest_opening_from_above_Å": 1.7, "widest_opening_with_one_missing_Å": 4.6, "energy_of_adding_the_first_eV": {"r²SCAN+rVV10": -3.0, "rev-vdW-DF2": -2.9, "optB88-vdW": -3.05, "spread": "0.15 eV (5%)"}, "loss_by_H₂": {"equation": "C₅H₇O₂* + H₂ → Hacac + H*", "doubts": ["An estimate of a top's vibrations is raised by 0.07 eV at 500 K, which is the median excess of the calculated ones in like losses.", "Some of these results are doubtful; see the notes after them."], "reaction_energy_with_the_by_product_in_the_gas_eV": {"r²SCAN+rVV10": 2.46, "rev-vdW-DF2": 2.39, "optB88-vdW": 2.72, "spread": "0.33 eV (13%)"}, "vibrations": "calculated and estimated", "log10_rate_per_molecule_per_second": {"r²SCAN+rVV10": [-15.2, -10.0, -6.7], "rev-vdW-DF2": [-14.4, -9.4, -6.2], "optB88-vdW": [-17.6, -11.8, -8.2], "spread": [3.2, 2.4, 2.0]}, "notes_on_the_results": {"doubts": ["A constrained structure stands in for its transition state, so its rate is rough."]}}}, "SiO₂": {"doubts": ["Some of these results are doubtful; see the notes after them."], "molecules_in_the_cell": 1, "molecules_per_nm2": 0.7, "height_Å": 4.3, "bonds_to_the_face": {"O–Si": {"for_each_molecule": 2.0, "mean_Å": 1.82}}, "hydrogen_bonds": {"the face's O–H to its O": {"for_each_molecule": 1.0, "mean_Å": 1.97}}, "share_of_the_face_hidden_from_above": 0.24, "widest_opening_from_above_Å": 8.0, "face's_protons_left_in_the_cell": {"O–H": 7}, "energy_of_adding_the_first_eV": {"r²SCAN+rVV10": -1.19, "rev-vdW-DF2": -1.0, "optB88-vdW": -1.19, "HSE06-D3(BJ)": -1.16, "ωB97M-V": -1.25, "spread": "0.25 eV (21%)"}, "notes_on_the_results": {"doubts": ["By r²SCAN+rVV10 this form wouldn't be taken up in 100 s at 100 Pa and then stay for a second, between 100 and 300 °C, so the layer may not form.", "The layer that we call full hides 24% of the face, not counting the face's own groups, and has an opening 8.0 Å wide. One more molecule can be added, and only our criterion on its energy stops the layer there."]}}}, "precursor_on_a_full_layer": {"TiSi₂(001)": {"cell": "1.57 nm², with 156 atoms in the slab and its layer, 2×2 k-points and a cutoff of 540 eV", "doubts": ["Some of these results are doubtful; see the notes after them."], "not_searched": ["No further reaction was searched, since in the learned potential the precursor reacts freely with the face itself."], "whole_molecule": {"held_by": "the charge that it has traded with the surface, with no bond or hydrogen bond, going by distances", "shortest_distances_Å": {"its Mo to an inhibitor's H": 3.01}, "height_of_its_Mo_above_the_undisturbed_layer's_highest_heavy_atom_Å": 1.6, "bader_charge_of_the_bound_molecule_e": -0.91, "binding_energy_eV": {"r²SCAN+rVV10": -2.25, "rev-vdW-DF2": -1.8, "optB88-vdW": -2.06, "spread": "0.45 eV (20%)"}, "vibrations": "estimated", "desorption": {"log10_prefactor_per_second_at_400_C": 16.8, "log10_rate_constant_per_second": {"r²SCAN+rVV10": [-4.5, 0.3, 3.3], "rev-vdW-DF2": [-0.2, 3.7, 6.0], "optB88-vdW": [-2.7, 1.7, 4.4], "spread": [4.3, 3.4, 2.7]}}}, "fastest_reaction_by_r²SCAN+rVV10_at_400_C": {"equation": "MoCl₅ → MoCl₄* + Cl*", "doubts": ["Some of these results are doubtful; see the notes after them."], "sort": "scission of its Mo–Cl bond", "lengths_at_its_top_Å": {"Mo–Cl, parting": 3.05}, "reaction_energy_eV": {"r²SCAN+rVV10": -2.37, "rev-vdW-DF2": -2.0, "optB88-vdW": -2.02, "spread": "0.37 eV (16%)"}, "vibrations": "from the clean face and estimated", "log10_prefactor_per_second_at_400_C": 10.7, "notes_on_the_results": {"doubts": ["By r²SCAN+rVV10 at 400 °C its product mostly falls back, so its rate rests on the assumed further step, and would be higher if that is quicker.", "Its saddle wasn't followed down to the reactants and the products.", "The search moved inhibitors by up to 2.1 Å across the face, and the energies include that. No barrier to those moves was calculated, so the layer may block more than this shows.", "Other bonds changed too, or an inhibitor was pushed up, and the energies include that."]}}, "note_on_the_rates": "They take the molecule to wait as the bound ion, whose coverage isn't known. An empty site's rate, which is an upper limit, has a log10 of 3.3 at 400 °C in r²SCAN+rVV10.", "notes_on_the_results": {"doubts": ["The bound precursor is partly or wholly an ion, with no bond to the face or the layer. Such ions repel, so this binding holds only for about one to a cell, and doesn't show that they would fill the sites. No hybrid checked that transfer of charge, which semilocal functionals tend to overstate."]}}, "SiO₂": "It wasn't calculated, since this layer isn't shown to stay at any of these temperatures, by any of the methods."}, "precursor_on_a_layer_with_one_molecule_missing": {"TiSi₂(001)": {"cell": "1.57 nm², with 141 atoms in the slab and its layer, 2×2 k-points and a cutoff of 540 eV", "doubts": ["Some of these results are doubtful; see the notes after them."], "not_searched": ["No further reaction was searched, since in the learned potential the precursor reacts freely with the face itself."], "whole_molecule": {"held_by": "bonding of its Mo to the face's Si and bonding of its Cl to the face's Ti", "shortest_distances_Å": {"its Cl to the face's Ti": 2.37, "its Mo to the face's Si": 2.53}, "height_of_its_Mo_above_the_undisturbed_layer's_highest_heavy_atom_Å": -1.7, "bader_charge_of_the_bound_molecule_e": -1.84, "binding_energy_eV": {"r²SCAN+rVV10": -5.62, "rev-vdW-DF2": -5.26, "optB88-vdW": -5.36, "spread": "0.36 eV (6%)"}, "vibrations": "estimated", "desorption": {"log10_prefactor_per_second_at_400_C": 19.4, "log10_rate_constant_per_second": {"r²SCAN+rVV10": [-34.8, -22.7, -15.1], "rev-vdW-DF2": [-31.4, -20.1, -12.9], "optB88-vdW": [-32.3, -20.7, -13.5], "spread": [3.4, 2.6, 2.2]}}}, "notes_on_the_results": {"doubts": ["Other bonds changed too, or an inhibitor was pushed up, and the energies include that."]}}, "SiO₂": "It wasn't calculated, since this layer isn't shown to stay at any of these temperatures, by any of the methods."}, "comparison": {"about": "These are calculated steps on ideal slabs, and no forecast of whether or where a film grows, even where the methods agree. A rule that we built on such steps called 22 of 50 published cases of selective deposition rightly (44%), where always saying “no selectivity” gets 25. What follows comes from the same states as the rates above. The precursor's uptake is how often an empty site gains it for at least a second. Where the bound molecule stays that long, every collision is assumed to count, less any that a calculated saddle before that state turns back. Otherwise it's the collisions times the chance of its likeliest reaction that leaves its central atom there. It has a range where a product can fall back or carry that atom off, or where the whole molecule, if it ignored its neighbours, would fill most sites but leaves within a second, as the further step that uses that state up takes a second or no time. Where r²SCAN+rVV10 has a by-product leave within that second, its calculated exit is the further step, and gives no range. By our own criterion the inhibitor stays where a lone molecule takes the layer's form within 100 s at 100 Pa, and then can't return to the gas within a second. A form that loses an H to a metal, or an acidic one to a bare metallic nitride's N or a metal's adsorbed O (whose hop to the metal is assumed), stays instead unless it's over 0.2 eV uphill in free energy, with that H adsorbed or gone as H₂ at 0.1 Pa, and always where we lack the H's energy. The layer is then taken to be complete, unless heat removes one of its molecules, or takes one over the top of a scission on a metal (other than a β hydrogen's), within a second, which may only thin it, and the precursor then has no rate. Nor has it where a form that wouldn't last crosses such a top, or loses one of two fragments other than H, sooner than it returns to the gas. Otherwise, where no form stays the surface is taken to be clean, though a few molecules may still break there, and where only another form does, whose layer wasn't calculated, the precursor has no rate. A layer is full by our own cut-off on what a further molecule gains, and a missing molecule's site is as it was before the inhibitor came. Further bonds, cross-links and reactions of a molecule's leftover ligands are left out, and only a few sorts of loss were searched. A form that has given off a by-product is assumed not to return, though on a hydroxylated oxide it might, by taking a neighbouring OH's proton.", "the_inhibitor's_fate": {"TiSi₂(001)": {"note": "These leave out its decomposition, which has no calculated rate.", "r²SCAN+rVV10": ["stays unless it decomposes", "stays unless it decomposes", "stays unless it decomposes"], "rev-vdW-DF2": ["stays unless it decomposes", "stays unless it decomposes", "stays unless it decomposes"], "optB88-vdW": ["stays unless it decomposes", "stays unless it decomposes", "stays unless it decomposes"]}, "SiO₂": {"r²SCAN+rVV10": ["doesn't stay", "doesn't stay", "doesn't stay"], "rev-vdW-DF2": ["doesn't stay", "doesn't stay", "doesn't stay"], "optB88-vdW": ["doesn't stay", "doesn't stay", "doesn't stay"], "HSE06-D3(BJ)": ["doesn't stay", "doesn't stay", "doesn't stay"], "ωB97M-V": ["reacts too slowly to stay", "doesn't stay", "doesn't stay"]}}, "log10_of_the_precursor's_uptake_on_TiSi₂(001)_over_that_on_SiO₂": {"without the inhibitor": {"r²SCAN+rVV10": [1.0, 1.8, 2.2], "rev-vdW-DF2": [2.0, 2.5, 2.8], "optB88-vdW": [0.0, 0.4, 1.0], "spread": [2.0, 2.1, 1.8]}}, "at_400_C": {"the inhibitor": "By r²SCAN+rVV10, on TiSi₂(001) the inhibitor stays unless it decomposes, and on SiO₂ it doesn't stay. On TiSi₂(001) no rate is given for the layer's loss by heat. On SiO₂ the inhibitor would react in about 10^3.0 s, so a longer dose or a slightly lower barrier would leave some of it.", "without the inhibitor": "By r²SCAN+rVV10, on TiSi₂(001) the precursor binds by 7.5 eV and stays, and is assumed to be taken up at every collision, which is an upper limit, as any barrier on its way in is left out. On SiO₂ the precursor is taken up by reacting (O–H* + MoCl₅ → O–MoCl₄* + HCl), at about 10^2 s⁻¹. On SiO₂ that reaction may have an easier way than the one that is given, so the rate may be too low. Its calculated uptake is at least tenfold faster on TiSi₂(001) by r²SCAN+rVV10 and rev-vdW-DF2, but within tenfold on the two by optB88-vdW. It's over 1 s⁻¹ on both by all 3 methods."}}, "run_times": {"about": "Measured hours of all the calculations that this pair draws on, most of which other records share. A card is a GPU.", "programs": ["dft", "dft", "PET-MAD-S 1.6.0", "simple-dftd3 1.7"], "r²SCAN+rVV10": {"core_hours": 1501.32}, "rev-vdW-DF2": {"core_hours": 79.66}, "optB88-vdW": {"core_hours": 87.43}, "HSE06-D3(BJ)": {"core_hours": 1.52, "card_hours": 0.11}, "ωB97M-V": {"core_hours": 0.38, "card_hours": 0.12}, "searches, and other runs": {"core_hours": 390.5, "card_hours": 0.21}}}